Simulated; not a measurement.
{"formula": "U2Mn2C3", "space_group": "C2/m", "property": "optical response and colour of a metal", "method": {"name": "r²SCAN", "program": "dft", "known_error": "In our tests on 21 metals, its reflectance near 633 nm missed the measured one by 4 percentage points in the median, but by 19 to 28 in copper, TiN and AuAl₂, and in an earlier test by 38 in VN."}, "notes": ["The spectrum is that of independent particles, without local fields or spin–orbit coupling. The free electrons' damping isn't calculated, but taken as 0.1 eV. The transitions between bands are smeared by 0.1 eV, and their lifetimes, which would smooth peaks and dips, are left out.", "A reflectance is a flat surface's at normal incidence, and the colour is that of its mirror reflection in daylight. They and ε are means over polarisations. The film is free-standing and has that mean ε, and the sunlight is AM1.5G. The sphere is far smaller than the wavelength, and a value for a range is a mean over photon energy.", "These are the figures of the magnetic order that is given, and can change much with that order. The plasma energy and colour can be far off if the moments are false. Correlation, which makes the electrons of a narrow f band heavier, is left out, so the real plasma energies are probably lower. r²SCAN misplaces the f levels of uranium, so the transitions from or to them are unreliable.", "The lowest plasmon is taken as the first energy at which ε₁ rises through zero with an ε₂ under 2, or under 5 if that zero is sharp. The strongest peak of energy loss can lie far higher. Over 8 eV ε₁ often grazes zero, so the plasmon can be many eV wide, and another zero could have counted. Its energy hasn't been tested against measurement.", "The remaining notes are on the crystal's structure and ground state.", "In our tests against measurement, r²SCAN bound uranium's carbides too weakly, by 0.05 to 0.3 eV per atom, and most where they have least carbon.", "DFT can miss strong correlation in the 5f bands of uranium, so the real states at the Fermi level may be quite different.", "r²SCAN can give a metal moments that are too large, or that the real one lacks, and can choose the wrong order."], "values": {"unscreened_plasma_energy_of_free_electrons_eV": 1.6, "least_unscreened_plasma_energy_over_polarisations_eV": 0.97, "polarisation_of_plasmon_and_onset": "in the direction in which the crystal conducts best", "lowest_plasmon_eV": 17.03, "interband_onset_eV": null, "reflectance_percent": {"450 nm": 50, "550 nm": 55, "633 nm": 57, "650 nm": 57}, "permittivity_at_633_nm": {"ε1": -0.23, "ε2": 25}, "interband_ε2": {"0.5 eV": 67, "0.75 eV": 64, "1 eV": 50, "1.25 eV": 42, "1.5 eV": 34, "2 eV": 24, "3 eV": 14, "5 eV": 12}, "plasmonic_quality_−ε1/ε2_at_633_nm": 0.01, "colour_CIELAB": {"L*": 79, "a*": 0, "b*": 4, "C*": 4}, "sunlight_absorbed_by_an_opaque_piece_percent": 41, "daylight_through_a_10_nm_film_percent": 20, "width_of_hyperbolic_range_eV": 0.0, "absorption_of_a_small_sphere_in_water_um2_per_um3": {"400 to 700 nm": 13, "700 to 1350 nm": 3.7}, "mean_interband_ε2_from_800_to_2500_nm": 50}, "structure": {"cell": {"a": 11.644, "b": 3.118, "c": 5.24, "beta": 116.77}, "sites": [["U", "4i", 0.4098, 0, 0.5897], ["Mn", "4i", 0.1631, 0, 0.0007], ["C", "2a", 0, 0, 0], ["C", "4i", 0.2503, 0, 0.7517]], "relaxed_in": "r²SCAN", "starting_structure": "a calculated one from the Alexandria database"}, "ground_state": {"method": "r²SCAN", "program": "dft", "energy_above_hull_meV_per_atom": 0, "magnetic_order": "antiferromagnetic"}, "notes_on_the_results": {"notes": ["The free electrons' plasma energy is 1.60 eV (2.2 along b, 1.3 at 55° from c and 1.0 at 29° from a). The plasmon is given for light polarised in the direction in which the crystal conducts best. That polarisation's ε₁ first rises through zero at 3.47 eV, but with an ε₂ of 14 that is too damped to count as a plasmon. The lowest zero that is sharp, or has little loss, is the plasmon at 17.03 eV.", "For light polarised in the direction in which the crystal conducts best, the ε₂ of the transitions between bands is already over 1 at 0.3 eV, the lowest energy that is looked at, so no onset is given. A clear window, in which it stays under 1 just above the plasmon, is looked for only where the plasmon lies under 5 eV.", "At 633 nm, by axis, ε is −3.7 + 31i at 13° from a, −1.2 + 24i along b and 4.2 + 20i at 40° from c. Depending on the polarisation, the reflectance runs from 50 to 62%, a contrast of 12 points.", "The absorption of a small sphere of it in water has no strong, clear peak between 0.5 and 5 eV, but rises to 43 μm² per μm³ by 5 eV. The sphere's plasmon needs ε₁ near −3.5 and a small ε₂.", "From 0.44 eV to 3.47 eV, ε₁ is negative for one polarisation and positive for another, and that is the widest of several such stretches. But to count as hyperbolic it has to be larger in size than ε₂ in both, and no such range is 0.05 eV wide. Within that stretch it comes nearest at 1.20 eV, where ε is −8.7 + 45i along b and 19 + 47i at 8° from a."]}, "run_times": {"this_property": ["r²SCAN single point with independent-particle optics (7 atoms, 1,024 k-points, 62 empty bands, k·p interpolation between the k-points, spin-polarised): 20 min on 16 vCPUs (Intel Xeon)."]}}